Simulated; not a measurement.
{"formula": "Zr4TaRu5", "space_group": "P4/mmm", "property": "optical response and colour of a metal", "method": {"name": "r²SCAN", "program": "dft", "known_error": "In our tests on 21 metals, its reflectance near 633 nm missed the measured one by 4 percentage points in the median, but by 19 to 28 in copper, TiN and AuAl₂, and in an earlier test by 38 in VN."}, "notes": ["The spectrum is that of independent particles, without local fields or spin–orbit coupling. The free electrons' damping isn't calculated, but taken as 0.1 eV. The transitions between bands are smeared by 0.1 eV, and their lifetimes, which would smooth peaks and dips, are left out.", "A reflectance is a flat surface's at normal incidence, and the colour is that of its mirror reflection in daylight. They and ε are means over polarisations. The film is free-standing and has that mean ε, and the sunlight is AM1.5G. The sphere is far smaller than the wavelength, and a value for a range is a mean over photon energy. The dip is the lowest clear local minimum from 390 to 750 nm, and its place is only rough.", "The lowest plasmon is taken as the first energy at which ε₁ rises through zero with an ε₂ under 2, or under 5 if that zero is sharp. The strongest peak of energy loss can lie far higher. Over 8 eV ε₁ often grazes zero, so the plasmon can be many eV wide, and another zero could have counted. Its energy hasn't been tested against measurement."], "values": {"unscreened_plasma_energy_of_free_electrons_eV": 4.17, "least_unscreened_plasma_energy_over_polarisations_eV": 3.66, "polarisation_of_plasmon_and_onset": "across c", "lowest_plasmon_eV": 12.01, "interband_onset_eV": null, "reflectance_percent": {"450 nm": 51, "550 nm": 51, "633 nm": 51, "650 nm": 52}, "permittivity_at_633_nm": {"ε1": 7.4, "ε2": 22}, "dip_in_reflectance": {"wavelength_nm": 580, "reflectance_percent": 50}, "interband_ε2": {"0.5 eV": 56, "0.75 eV": 41, "1 eV": 28, "1.25 eV": 24, "1.5 eV": 23, "2 eV": 22, "3 eV": 21, "5 eV": 14}, "colour_CIELAB": {"L*": 76, "a*": 0, "b*": 0, "C*": 0}, "sunlight_absorbed_by_an_opaque_piece_percent": 44, "daylight_through_a_10_nm_film_percent": 20, "width_of_hyperbolic_range_eV": 0.0, "absorption_of_a_small_sphere_in_water_um2_per_um3": {"400 to 700 nm": 9.6, "700 to 1350 nm": 5.1}, "mean_interband_ε2_from_800_to_2500_nm": 32}, "structure": {"cell": {"a": 3.236, "c": 16.208}, "sites": [["Zr", "2g", 0, 0, 0.1983], ["Zr", "2g", 0, 0, 0.3993], ["Ta", "1a", 0, 0, 0], ["Ru", "1d", 0.5, 0.5, 0.5], ["Ru", "2h", 0.5, 0.5, 0.0935], ["Ru", "2h", 0.5, 0.5, 0.2975]], "relaxed_in": "r²SCAN", "starting_structure": "a calculated one from the Alexandria database"}, "ground_state": {"method": "r²SCAN", "program": "dft", "energy_above_hull_meV_per_atom": 19, "magnetic_order": "none"}, "notes_on_the_results": {"notes": ["The free electrons' plasma energy is 4.17 eV (4.4 across c and 3.7 along c). The plasmon is given for light polarised across c, where the crystal conducts best. That polarisation's ε₁ first rises through zero at 1.15 eV, but with an ε₂ of 26 that is too damped to count as a plasmon. The lowest zero that is sharp, or has little loss, is the plasmon at 12.01 eV.", "For light polarised across c, the ε₂ of the transitions between bands is already over 1 at 0.3 eV, the lowest energy that is looked at, so no onset is given. A clear window, in which it stays under 1 just above the plasmon, is looked for only where the plasmon lies under 5 eV.", "The absorption of a small sphere of it in water has no strong, clear peak between 0.5 and 5 eV, but rises to 37 μm² per μm³ by 5 eV. The sphere's plasmon needs ε₁ near −3.5 and a small ε₂."]}, "run_times": {"this_property": ["r²SCAN single point with independent-particle optics (10 atoms, 507 k-points, 173 bands, k·p interpolation between the k-points): 3.0 min on 4 vCPUs (AMD EPYC)."]}}